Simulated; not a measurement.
{"formula": "W12SiB6", "space_group": "Im-3", "property": "optical response and colour of a metal", "method": {"name": "r²SCAN", "program": "dft", "known_error": "In our tests on 21 metals, its reflectance near 633 nm missed the measured one by 4 percentage points in the median, but by 19 to 28 in copper, TiN and AuAl₂, and in an earlier test by 38 in VN."}, "notes": ["The spectrum is that of independent particles, without local fields or spin–orbit coupling. The free electrons' damping isn't calculated, but taken as 0.1 eV. The transitions between bands are smeared by 0.1 eV, and their lifetimes, which would smooth peaks and dips, are left out.", "A reflectance is a flat surface's at normal incidence, and the colour is that of its mirror reflection in daylight. They and ε are means over polarisations. The film is free-standing and has that mean ε, and the sunlight is AM1.5G. The sphere is far smaller than the wavelength, and a value for a range is a mean over photon energy.", "The lowest plasmon is taken as the first energy at which ε₁ rises through zero with an ε₂ under 2, or under 5 if that zero is sharp."], "structure": {"cell": {"a": 7.763}, "sites": [["W", "24g", 0, 0.1878, 0.294], ["Si", "2a", 0, 0, 0], ["B", "12e", 0.111, 0, 0.5]], "relaxed_in": "r²SCAN", "starting_structure": "a calculated one from the Alexandria database"}, "values": {"unscreened_plasma_energy_of_free_electrons_eV": 2.66, "lowest_plasmon_eV": null, "interband_onset_eV": null, "reflectance_percent": {"450 nm": 51, "550 nm": 53, "633 nm": 56, "650 nm": 56}, "permittivity_at_633_nm": {"ε1": 4.3, "ε2": 26}, "interband_ε2": {"0.5 eV": 114, "0.75 eV": 63, "1 eV": 40, "1.25 eV": 31, "1.5 eV": 30, "2 eV": 25, "3 eV": 19, "5 eV": 15}, "colour_CIELAB": {"L*": 78, "a*": 0, "b*": 2, "C*": 2}, "sunlight_absorbed_by_an_opaque_piece_percent": 42, "daylight_through_a_10_nm_film_percent": 18, "absorption_of_a_small_sphere_in_water_um2_per_um3": {"400 to 700 nm": 10, "700 to 1350 nm": 4.1}, "mean_interband_ε2_from_800_to_2500_nm": 49}, "ground_state": {"method": "r²SCAN", "program": "dft", "energy_above_hull_meV_per_atom": 116, "magnetic_order": "none"}, "notes_on_the_results": {"notes": ["The mean ε₁ first rises through zero at 0.26 eV, but with an ε₂ of 159 that is too damped to count as a plasmon. The mean ε has no plasmon up to 24 eV.", "The mean ε₂ of the transitions between bands is already over 1 at 0.3 eV, the lowest energy that is looked at, so no onset is given.", "The absorption of a small sphere of it in water has no strong, clear peak between 0.5 and 5 eV, but rises to 34 μm² per μm³ by 5 eV. The sphere's plasmon needs ε₁ near −3.5 and a small ε₂."]}, "run_times": {"this_property": ["r²SCAN single point with independent-particle optics (19 atoms, 256 k-points, 232 bands, k·p interpolation between the k-points): 2.1 min on 4 vCPUs (AMD EPYC)."]}}